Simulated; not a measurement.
{"formula": "PbMg(CO3)2", "space_group": "R-3", "property": "refractive index and optical absorption", "method": {"name": "r²SCAN by independent particles, moved to HSE06's gap, without excitons, local fields, phonons or spin–orbit coupling", "program": "dft", "known_error": "In our tests on 54 crystals with direct gaps over 1.2 eV, it missed the refractive index measured below the gap by 3% on average, while Abbe numbers were about a quarter too high, and absorption near the edge was often only half the measured."}, "notes": ["Local fields, which are strong in a molecule or a molecular ion, would lower the index most along its bonds, and can halve the birefringence, though they hardly changed a carbonate's.", "The onsets share the error of HSE06's gap. In our tests on 56 compounds of Tl, Pb or Bi, HSE06 without spin–orbit coupling missed the measured gap by 0.5 eV on average, and was usually too wide.", "Coordinates of k are in the reciprocal axes of the conventional cell.", "The remaining notes are on the crystal's structure and ground state.", "The gap in r²SCAN is typically 20 to 30% too narrow, by our tests.", "With spin–orbit coupling a gap in r²SCAN is usually too narrow, so it needn't be nearer the real one than the gap without."], "caution": "Some of these results are doubtful; see the notes after them.", "values": {"refractive_index_at_long_wavelengths": 1.82, "electronic_permittivity": 3.31, "refractive_index_at_589_nm": 1.85, "refractive_index_at_589_nm_by_polarisation": {"across c": 1.91, "along c": 1.72}, "birefringence_at_long_wavelengths": 0.186, "birefringence_at_589_nm": 0.198, "abbe_number": 38, "onset_of_direct_absorption_at_1_per_μm_eV": 5.95, "onset_above_band_gap_eV": 0.17, "onset_of_direct_absorption_at_10_per_μm_eV": 5.97, "direct_absorption_at_589_nm_per_μm": 0, "efficiency_of_an_ideal_solar_cell_0.5_μm_thick_by_direct_absorption_percent": 0.0}, "structure": {"cell": {"a": 4.94, "c": 16.513}, "sites": [["Pb", "3a", 0, 0, 0], ["Mg", "3b", 0, 0, 0.5], ["C", "6c", 0, 0, 0.239], ["O", "18f", 0.0471, 0.4448, 0.9071]], "relaxed_in": "r²SCAN", "starting_structure": "a calculated one, made by putting other elements into a structure from the Materials Project or the Crystallography Open Database and relaxing it with the learned potential PET-OMat"}, "ground_state": {"method": "r²SCAN", "program": "dft", "energy_above_hull_meV_per_atom": 0, "magnetic_order": "none"}, "notes_on_the_results": {"notes": ["Every transition is moved up by 0.96 eV, which makes the least direct gap 5.95 eV, as in HSE06. The band gap in HSE06 is 5.78 eV, and without phonons nothing is absorbed between the two.", "The transition across r²SCAN's least direct gap, at a point near k = (0.07, 0.32, 1.11), is allowed: its Kane energy 2|p|²/m is 1.34 eV, as a mean over polarisations (1.9 across c and 0.29 along c).", "Up to 13 eV, the mean ε₂, smoothed by 0.1 eV, has peaks of 2.9 at 6.2 eV, 4.6 at 7.8 eV, 5.4 at 8.7 eV and 1.4 at 11.9 eV.", "Spin–orbit coupling, which is left out, narrows the least direct gap by 0.64 eV, and may move the onsets by as much."]}, "run_times": {"this_property": ["HSE06 single point with band energies (10 atoms, 50 k-points, bands at 6 k-points): 9 s on 16 vCPUs (AMD EPYC).", "r²SCAN single point with independent-particle optics (10 atoms, 196 k-points, 62 bands, k·p interpolation between the k-points): 31 s on 4 vCPUs (Intel Xeon).", "r²SCAN single point with independent-particle optics (10 atoms, 196 k-points, 1 k-point for the optics, 19 empty bands): 12 s on 4 vCPUs (Intel Xeon).", "Together these used 5.3 vCPU-minutes."]}}